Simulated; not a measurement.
{"formula": "BaAg6Ge2", "space_group": "P4/mmm", "property": "band gap", "method": {"name": "HSE06, without phonons or spin–orbit coupling", "program": "dft", "known_error": "In our tests HSE06 closed several narrow gaps, of up to 0.3 eV, and an optical one of 0.75 eV. A zero can also be false where the real crystal has a lower symmetry."}, "structure": {"cell": {"a": 4.594, "c": 8.768}, "sites": [["Ba", "1a", 0, 0, 0], ["Ag", "1b", 0, 0, 0.5], ["Ag", "1d", 0.5, 0.5, 0.5], ["Ag", "4i", 0, 0.5, 0.3069], ["Ge", "2h", 0.5, 0.5, 0.1472]], "relaxed_in": "r²SCAN", "starting_structure": "a calculated one from the Alexandria database"}, "values": {"band_gap_eV": 0.0}, "ground_state": {"method": "r²SCAN", "program": "dft", "energy_above_hull_meV_per_atom": 41, "band_gap_eV": 0.0, "magnetic_order": "none"}, "run_times": {"this_property": ["HSE06 single point with band energies (9 atoms, 72 k-points, bands at 6 k-points): 25 s on 16 vCPUs (AMD EPYC)."]}}